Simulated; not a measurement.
{"formula": "Er2Te4SO14", "space_group": "P-1", "property": "Bader charges", "method": {"name": "r²SCAN, with Bader's analysis of the density", "program": "our DFT code", "known_error": "In our tests on ten compounds of lanthanides with 4f in the core, our DFT code's charge on the lanthanide was 0.03 to 0.08 e higher than VASP's, and no other element's differed by more."}, "notes": ["Sites are numbered by element in the order of the structure's list, and are given only where an element's atoms differ by 0.05 e or more.", "A Bader charge is not an oxidation state: in a salt it's usually smaller, and in an alloy it also counts how the atoms share the space.", "Our own script averages the atoms' charges, and gives any maximum of the density on a bond between two like atoms of a non-metal or metalloid to those atoms.", "The values leave out spin–orbit coupling.", "The remaining notes are on the crystal's structure and ground state.", "Er is calculated as trivalent, with its 4f electrons held in the core, so their moment and levels are left out. Its PAW file is pslibrary's, regenerated with an added f projector that was set by agreement with VASP.", "The gap in r²SCAN is usually too narrow, but the 4f levels that are left out, above all Pr's and Tb's, can really lie inside a wide gap, and make the real one narrower still.", "The ground state's values with spin–orbit coupling are our DFT code's without it, plus the changes that VASP finds in r²SCAN, since our DFT code can't add it with our PAW files that hold 4f electrons in the core."], "values": {"mean_charges_e": {"Er": 2.31, "Te": 2.43, "S": 4.08, "O": -1.32}, "charges_of_unlike_sites_e": {"Te1": 2.45, "Te2": 2.43, "Te3": 2.39, "Te4": 2.46, "O1": -1.29, "O2": -1.44, "O3": -1.44, "O4": -1.28, "O5": -1.43, "O6": -1.27, "O7": -1.31, "O8": -1.24, "O9": -1.43, "O10": -1.29, "O11": -1.23, "O12": -1.29, "O13": -1.24, "O14": -1.25}, "mean_basin_volumes_Å3": {"Er": 12.4, "Te": 18.2, "S": 3.5, "O": 14.1}}, "structure": {"cell": {"a": 6.786, "b": 9.318, "c": 9.864, "alpha": 90.18, "beta": 72.82, "gamma": 88.88}, "sites": [["Er", "2i", 0.1286, 0.1951, 0.4211], ["Er", "2i", 0.2514, 0.9798, 0.7184], ["Te", "2i", 0.1219, 0.2522, 0.0429], ["Te", "2i", 0.2666, 0.8993, 0.2139], ["Te", "2i", 0.4292, 0.6366, 0.8568], ["Te", "2i", 0.4444, 0.6961, 0.4588], ["S", "2i", 0.0192, 0.4532, 0.7145], ["O", "2i", 0.023, 0.9258, 0.3687], ["O", "2i", 0.0229, 0.3777, 0.582], ["O", "2i", 0.0797, 0.4023, 0.2842], ["O", "2i", 0.0834, 0.1222, 0.1956], ["O", "2i", 0.0971, 0.6257, 0.1593], ["O", "2i", 0.1732, 0.1127, 0.904], ["O", "2i", 0.2221, 0.812, 0.5629], ["O", "2i", 0.2282, 0.7832, 0.8781], ["O", "2i", 0.2349, 0.473, 0.7172], ["O", "2i", 0.3548, 0.1637, 0.5628], ["O", "2i", 0.3969, 0.7353, 0.2781], ["O", "2i", 0.4082, 0.0301, 0.2934], ["O", "2i", 0.4218, 0.2532, 0.0432], ["O", "2i", 0.4328, 0.3191, 0.3309]], "relaxed_in": "r²SCAN", "starting_structure": "a measured one from the Crystallography Open Database"}, "ground_state": {"method": "r²SCAN", "program": "our DFT code", "energy_above_hull_meV_per_atom": 0, "magnetic_order_without_4f_moments": "none"}, "run_times": {"this_property": ["Our DFT code, r²SCAN single point with Bader charges (42 atoms, 72 k-points): 58 s on 16 vCPUs (AMD EPYC)."]}}